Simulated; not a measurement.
{"formula": "Ca2MgMoO6", "space_group": "P2_1/c", "property": "electronic permittivity and Born charges", "method": {"name": "HSE06 perturbation theory, with the ions held, on the structure from r²SCAN", "program": "dft", "known_error": "In our tests of HSE06 on 19 crystals without moments, the electronic permittivity was typically 2% from the measured one, and at worst 35% too low."}, "notes": ["The indices and the reflectance, at normal incidence, hold well below the gap and above the vibrations, and the polarisability is by Clausius and Mossotti's relation. A single permittivity is a mean over directions, and the single index and the reflectance follow from the mean electronic permittivity. The principal indices are listed lowest first, and the birefringence is their spread.", "Tensors have x along a and y in the plane of a and b, and a Born tensor is that of the atom at its site's listed position, with a row for each direction of the field. An element's sites are numbered in the structure's order.", "The structure's stability wasn't tested in HSE06.", "The remaining notes are on the crystal's structure and ground state.", "The gap in r²SCAN is typically 20 to 30% too narrow, by our tests."], "caution": "Some of these results are doubtful; see the notes after them.", "values": {"electronic_permittivity": 4.2, "refractive_index": 2.05, "principal_refractive_indices": [2.033, 2.055, 2.063], "birefringence": 0.031, "reflectance_below_the_gap": 0.119, "electronic_polarisability_Å3_per_formula_unit": 14.2, "electronic_permittivity_tensor": [[4.2, 0, 0.06], [0, 4.22, 0], [0.06, 0, 4.19]], "born_charges_e": [{"site": "Ca", "mean": 2.44, "tensor": [[2.48, 0.12, 0.18], [0.18, 2.43, 0.12], [-0.11, 0.3, 2.41]]}, {"site": "Mg", "mean": 2.8, "tensor": [[2.74, 0.28, -0.38], [-0.27, 2.86, 0.01], [0.37, 0.1, 2.79]]}, {"site": "Mo", "mean": 7.1, "tensor": [[7.14, 0.23, 0.16], [0.14, 7.09, -0.15], [0.1, -0.02, 7.07]]}, {"site": "O1", "mean": -2.44, "tensor": [[-3.19, 0.91, -0.32], [0.95, -2.34, 0.32], [-0.38, 0.18, -1.8]]}, {"site": "O2", "mean": -2.48, "tensor": [[-2.29, -0.99, -0.36], [-0.98, -3.34, -0.53], [-0.4, -0.45, -1.82]]}, {"site": "O3", "mean": -2.46, "tensor": [[-1.94, 0, 0.61], [0.11, -1.72, 0.24], [0.65, 0.29, -3.72]]}]}, "structure": {"cell": {"a": 5.39, "b": 5.551, "c": 9.378, "beta": 124.97}, "sites": [["Ca", "4e", 0.236, 0.0523, 0.7479], ["Mg", "2a", 0, 0, 0], ["Mo", "2d", 0.5, 0, 0.5], ["O", "4e", 0.1698, 0.195, 0.4563], ["O", "4e", 0.2592, 0.716, 0.4511], ["O", "4e", 0.348, 0.0272, 0.2595]], "relaxed_in": "r²SCAN", "starting_structure": "a calculated one from the Alexandria database"}, "ground_state": {"method": "r²SCAN", "program": "dft", "energy_above_hull_meV_per_atom": 0, "magnetic_order": "none"}, "notes_on_the_results": {"notes": ["Those differ slightly, which adds to the error of any difference between the runs, and can by itself fail a check.", "The field's k-mesh was a little too coarse. So HSE06's response is corrected by two thirds of the change that r²SCAN shows from that mesh to a converged one, since HSE06's electronic permittivity changed by about that share in our tests. Uncorrected, the mean electronic permittivity is 4.13."]}, "run_times": {"this_property": ["HSE06 single point (20 atoms, 12 k-points): 8 s on 16 vCPUs (AMD EPYC).", "HSE06 DFPT permittivity and Born charges with their ground state (20 atoms, 12 k-points): 5.3 min on 16 vCPUs (AMD EPYC).", "r²SCAN DFPT permittivity and Born charges with their ground state (20 atoms, 12 k-points): 39 s on 16 vCPUs (AMD EPYC).", "r²SCAN DFPT permittivity and Born charges with their ground state (20 atoms, 36 k-points, further k-points of its own for the field's response): 18 s on 16 vCPUs (AMD EPYC).", "Together these used 1.7 vCPU-hours."]}}